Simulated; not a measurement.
{"formula": "Cs2Mn3PuF12", "space_group": "C2/m", "property": "plasma frequency and Fermi velocity", "method": {"name": "r²SCAN+U (U = 1.7 eV on Mn and 1 eV on Pu)", "program": "The DFT code and BoltzTraP2 26.3.1", "known_error": "In our tests on 28 metals, its plasma frequencies missed the measured ones by 13% in the median and were mostly too high, most of all in the magnets Fe and FeSn, at 1.7 and 2.6 times the measured."}, "notes": ["BoltzTraP2 interpolated the bands from 11034 irreducible k-points. The sums over the Fermi surface are at 300 K, without spin–orbit coupling. The plasma frequency is Drude's, unscreened. All electrons are taken to have one mean free path λ, which isn't calculated. Correlations that make electrons heavier are left out.", "In reality an actinide's 5f bands are much changed by spin–orbit coupling and by correlation, which are left out, so these figures are only a rough guide wherever those bands reach the Fermi level.", "These figures depend on the U, and this method can leave a real Mott insulator metallic.", "These are the figures of the magnetic order that is given, and can change much with that order.", "The remaining notes are on the crystal's structure and ground state.", "An order of f orbitals can distort a crystal far more here than it really does.", "r²SCAN+U can choose the wrong magnetic order, or give one to a crystal that really has none."], "caution": "Some of these results are doubtful; see the notes after them.", "values": {"plasma_frequency_eV": 0.89, "rms_fermi_velocity_1e5_m_per_s": 0.99, "resistivity_times_mean_free_path_1e-16_ohm_m2": 121, "lowest_plasma_frequency_eV": 0.06, "highest_plasma_frequency_eV": 1.11, "resistivity_times_mean_free_path_along_best_axis_1e-16_ohm_m2": 82.0, "resistivity_times_mean_free_path_along_worst_axis_1e-16_ohm_m2": null, "spin_polarisation_of_current_percent": 100}, "structure": {"cell": {"a": 13.331, "b": 7.654, "c": 7.726, "beta": 123.93}, "sites": [["Cs", "4i", 0.3724, 0, 0.6748], ["Mn", "2a", 0, 0, 0], ["Mn", "4e", 0.25, 0.25, 0], ["Pu", "2c", 0, 0, 0.5], ["F", "4i", 0.0952, 0, 0.3311], ["F", "4i", 0.3041, 0, 0.0381], ["F", "8j", 0.1019, 0.1921, 0.9957], ["F", "8j", 0.1444, 0.207, 0.6678]], "relaxed_in": "r²SCAN+U (U = 1.7 eV on Mn and 1 eV on Pu)", "starting_structure": "a calculated one from the Alexandria database"}, "ground_state": {"method": "r²SCAN+U", "program": "dft", "energy_above_hull_meV_per_atom": 44, "magnetic_order": "ferromagnetic", "kind_of_order_is_decided_in_this_method": false}, "notes_on_the_results": {"notes": ["The plasma frequency is 1.11 eV along b, 1.07 along a and 0.06 normal to the ab plane, with a root mean square of 0.89.", "The resistivity times λ is 82.0 × 10⁻¹⁶ Ω m² along b, 84.8 along a and 1400 normal to the ab plane, with a harmonic mean of 121. A product of over 999 isn't given as a value, since it is only rough, and the k-mesh's noise can make it far too low.", "The mean plasma frequency is 0.89 eV for the majority spin and 0.00 eV for the minority spin, which add in squares. In these sums the two spins have 0.56 and 0.00 states per eV and atom. With one relaxation time, the current's spin polarisation is 100%, in favour of the majority spin.", "A plasma frequency under 0.2 eV may be mostly the k-mesh's noise.", "The remaining notes are on the crystal's structure and ground state.", "The crystal's relaxation began in space group R-3m with 18 atoms in the primitive cell, and didn't keep that symmetry.", "The ground state's moments on plutonium are the spins alone, without the orbital moments that spin–orbit coupling brings. The real moments on plutonium, and their order, may be quite different, or they may vanish.", "The magnetic order is undecided, since the lowest states are too close to rank with confidence.", "The ground state's Fermi level lies about 0.6 eV below a gap of about 1.0 eV, with 1 hole between them for every 18 atoms.", "The crystal comes out as a metal with its U, which suits insulators: a U favours moments, and an order of charges or orbitals that would open a gap can be missed."]}, "run_times": {"this_property": ["r²SCAN+U single point with band energies, 33 runs (18 atoms, 320 k-points, spin-polarised): from 2.4 min (bands at 68 k-points) to 11 min (bands at 320 k-points) on 16 vCPUs, summing to 3.0 h.", "BoltzTraP2, band interpolation and Boltzmann transport, 4 runs (18 atoms, 3 bands): from 3 s (68 irreducible k-points) to 10 s (1,305 irreducible k-points) on 4 vCPUs (AMD EPYC), summing to 20 s.", "BoltzTraP2, band interpolation and Boltzmann transport, 2 runs (18 atoms, 3 bands): 27 s (3,913 irreducible k-points) and 6.2 min (11,034 irreducible k-points) on 32 vCPUs (AMD EPYC).", "Together these used 52 vCPU-hours."]}}